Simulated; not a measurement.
{"material": "amorphous SiO₂/largely crystalline HfO₂ with an oxide layer of 75% Ga and 25% Sm", "family": "dipole layers between amorphous silica and largely crystalline hafnia", "design": {"dopant": "Ga", "codopant": "Sm", "share": 25}, "added_cations_1e14_per_cm2": {"Ga": 5.44, "Sm": 1.81}, "method": "Learned potentials made this structure. NEP89 quenched the two films, and PET-MAD relaxed them, and then, with every mass set to 25 u, melted the middle of the stack at 5000 K, held it at 3200 K for 4.5 ps, cooled it to 1400 K in 9 ps and then to 100 K, and relaxed it. r²SCAN in our DFT code at 500 eV (PAW, Γ point, dipole correction) then relaxed it for up to 12 steps, towards 0.12 eV/Å. Atoms tagged 0 stayed where the potentials put them, and those tagged 2 moved as one body. The undoped stacks' and crystalline oxides' values were calculated beforehand in our DFT code, with the same PAW files. A threshold shift is the vacuum step of a blank, which is the same stack with a layer of HfO₂, less this stack's. The learned potential is poor for open 4f shells, so it melted Y in place of Sm, and only the DFT relaxation tells the two apart. There Sm is trivalent, with its 4f electrons held in the core, so their levels are left out of the gap.", "check_against_measurements": "This method missed its check: for six elements, differences between mean shifts were 0.32 V off, where 0.25 was allowed and predicting no change gives 0.44. That supports a large change's direction, and not its size. The other quantities are unchecked. No measured shift was compared for Ga. No measured shift was compared for Sm.", "limits": "There is no silicon channel, gate metal or fixed charge, and the layer was put at the interface by hand. The potentials have no explicit long-range electrostatics. PET-MAD's energies favour large dipoles more than r²SCAN's do, so it probably exaggerates differences between layers. The slab's free faces can set its gap. The melt's height is fixed by an assumed volume for each oxide, which the added thickness mostly repeats.", "note": "This is one small glass. Its step scatters from glass to glass by 0.6 to 1.2 V, depending on the layer, so only the mean of many is a prediction. A state's shares are as our DFT code divides it among the atoms, and another division would give other shares.", "caution": "Some of these results are doubtful; see the notes after them.", "zero_of_the_shifts": "The blank only adds HfO₂ to HfO₂, which should shift nothing, yet its vacuum step lies 0.26 ± 0.05 V from that of the stack with no layer, for an unknown cause. So the zero of these shifts is unsure by about that much, and those from the blank were mostly more negative than the measured ones. This layer's mean shift is negative from the blank and positive from the stack with no layer, so the calculation doesn't show which way it moves a threshold.", "threshold_shift_of_all_cells_V": {"mean": -0.118, "standard_error": 0.086, "cells": 127, "mean_from_the_stack_with_no_layer": 0.145}, "r2SCAN": {"vacuum_step_hafnia_less_silica_eV": -1.674, "slab_gap_eV": 4.312, "highest_filled_state_shares": {"Si": 0.0, "O": 0.94, "Hf": 0.05, "Ga": 0.01, "Sm": 0.0}, "lowest_empty_state_shares": {"Si": 0.05, "O": 0.56, "Hf": 0.2, "Ga": 0.16, "Sm": 0.03}, "threshold_shift_V": -0.238, "largest_force_left_eV_per_angstrom": 0.121, "dopants": {"Ga": {"effective_coordination_number": 4.1, "oxygen_bond_angstrom": 1.867, "share_of_its_oxygens_on_Si": 0.62, "share_of_its_oxygens_on_Hf": 0.38}, "Sm": {"effective_coordination_number": 5.79, "oxygen_bond_angstrom": 2.354, "share_of_its_oxygens_on_Si": 0.5, "share_of_its_oxygens_on_Hf": 0.58}}, "Si_O_Si_bridges": 40, "oxygens_on_one_Si": 16, "O_O_bonds": 0}, "structure_from_the_learned_potentials": {"cell_angstrom": [10.5, 10.5, 29.0], "elements": "Si Si O O O O Si Si O Si Si Si O O Si O O O O O Si Si Si O Si Si O O Si Si O Si O O O O O Si Si O O O O O O O O O O O Si O Si O O O Si O O O Si O O O O O O O O Si Si O O O O O O O O Hf Hf O Hf Hf O O Hf O O Hf Hf O O O Hf O O O O O O O Hf O O Hf Hf Hf Hf O O Hf Hf O O O Hf Hf O O O O O O Hf O O Hf Hf O O O O Hf O O Hf O O O Hf O Hf O O Ga Sm O O O Ga Sm O Ga O O Ga O Ga Ga O O O O", "tags": "01010001011101111101010101100000111011110001101110110101101000011001101012222211222222211221121212121111111222211221222111212212121221111122111111111111111111111111", "positions_angstrom": [[0.085, 1.847, 6.402], [0.899, 7.845, 9.308], [5.733, 1.923, 9.065], [9.835, 0.154, 14.526], [9.48, 2.924, 5.771], [9.494, 8.159, 6.342], [8.336, 3.964, 6.398], [9.393, 0.648, 12.993], [6.788, 7.422, 6.112], [3.393, 3.052, 11.641], [6.837, 1.58, 10.182], [3.159, 0.565, 13.432], [6.843, 3.628, 5.823], [0.953, 3.753, 14.781], [5.146, 7.542, 11.112], [6.634, 2.529, 11.486], [3.998, 6.665, 11.866], [1.849, 3.163, 11.859], [8.656, 5.58, 6.294], [7.972, 10.36, 12.689], [0.212, 9.227, 6.693], [10.072, 5.297, 10.44], [4.4, 2.756, 8.67], [10.092, 3.767, 9.876], [8.275, 7.118, 6.774], [7.769, 7.001, 9.968], [4.342, 4.1, 12.533], [4.267, 8.167, 5.331], [3.259, 9.254, 6.081], [3.869, 7.798, 8.449], [1.657, 8.867, 5.97], [5.261, 3.991, 6.084], [0.232, 0.845, 17.808], [8.506, 5.709, 10.531], [5.171, 6.101, 14.09], [4.216, 2.88, 5.459], [3.889, 0.374, 14.87], [7.213, 9.46, 11.55], [4.929, 6.876, 15.507], [3.731, 3.189, 10.08], [1.594, 2.156, 5.853], [10.28, 0.24, 6.206], [2.362, 7.375, 8.877], [4.536, 8.29, 9.832], [9.478, 2.258, 13.065], [8.092, 7.309, 8.394], [8.367, 1.698, 9.656], [4.031, 1.657, 12.43], [6.468, 7.234, 15.882], [3.715, 9.208, 7.652], [7.367, 8.53, 16.208], [6.245, 6.602, 10.382], [5.203, 6.975, 6.01], [3.893, 8.145, 15.508], [8.313, 3.641, 7.978], [5.921, 8.601, 12.101], [10.234, 9.141, 14.933], [0.012, 2.103, 8.004], [0.904, 8.234, 10.832], [4.516, 6.73, 7.45], [3.172, 1.799, 6.13], [5.078, 5.465, 5.384], [3.427, 1.845, 7.741], [0.111, 6.392, 9.31], [0.145, 5.351, 11.945], [3.462, 0.288, 5.574], [4.916, 3.97, 7.697], [2.802, 9.732, 12.646], [6.594, 0.022, 10.513], [9.313, 2.744, 8.872], [3.975, 5.639, 13.121], [0.502, 9.185, 8.312], [8.29, 9.57, 20.016], [4.353, 4.32, 21.856], [1.877, 2.565, 23.614], [4.686, 6.07, 23.668], [9.936, 2.563, 23.669], [1.877, 6.067, 23.615], [8.253, 0.888, 18.04], [9.88, 5.743, 17.407], [3.243, 9.567, 22.141], [7.126, 9.568, 23.613], [5.831, 7.816, 23.243], [0.579, 4.312, 23.244], [4.353, 0.818, 21.857], [1.826, 7.818, 21.655], [0.578, 7.814, 23.242], [9.299, 5.749, 15.603], [5.522, 4.248, 18.043], [0.582, 0.813, 23.244], [8.494, 9.566, 22.141], [0.396, 5.828, 19.471], [5.661, 5.942, 19.882], [9.606, 0.814, 21.856], [4.281, 2.654, 18.231], [7.076, 7.813, 21.656], [2.523, 8.215, 18.03], [1.877, 9.565, 23.614], [2.852, 0.635, 17.957], [7.127, 6.069, 23.615], [8.476, 4.276, 18.045], [3.035, 9.678, 20.062], [6.96, 4.366, 19.508], [10.241, 7.744, 18.095], [5.746, 2.441, 19.69], [1.339, 7.64, 19.561], [1.608, 4.28, 19.559], [3.242, 6.069, 22.141], [5.828, 0.816, 23.243], [4.685, 9.566, 23.668], [7.124, 2.565, 23.613], [4.176, 9.516, 18.438], [9.448, 9.594, 18.37], [9.936, 6.064, 23.666], [1.826, 4.316, 21.658], [0.243, 8.217, 13.694], [8.492, 2.563, 22.142], [8.493, 6.064, 22.141], [4.683, 2.57, 23.669], [0.459, 9.574, 19.743], [3.018, 2.503, 19.898], [6.144, 2.159, 14.715], [9.603, 4.312, 21.857], [8.265, 2.568, 20.01], [3.243, 2.568, 22.141], [7.076, 0.816, 21.657], [0.544, 3.936, 17.552], [5.828, 4.318, 23.245], [9.512, 2.535, 18.384], [7.073, 4.318, 21.658], [8.111, 6.162, 19.929], [1.826, 0.818, 21.656], [9.604, 7.815, 21.854], [6.72, 7.694, 19.587], [6.672, 9.831, 15.647], [2.906, 6.15, 19.956], [6.866, 0.819, 19.528], [3.266, 2.723, 16.317], [4.354, 7.818, 21.854], [9.936, 9.564, 23.668], [1.604, 0.77, 19.56], [0.449, 2.532, 19.793], [2.411, 4.532, 16.039], [5.724, 9.651, 19.723], [2.644, 5.554, 14.032], [1.096, 9.253, 12.219], [1.751, 1.101, 16.089], [8.957, 8.555, 15.737], [5.05, 7.685, 18.273], [1.278, 6.297, 16.255], [5.553, 0.732, 15.68], [0.246, 5.879, 13.991], [5.328, 0.825, 17.59], [4.347, 5.876, 18.501], [1.798, 1.333, 13.886], [3.0, 4.44, 18.131], [2.235, 7.881, 16.254], [7.649, 8.468, 17.83], [5.814, 2.417, 13.031], [0.726, 2.766, 13.217], [1.067, 9.323, 15.885], [4.119, 5.81, 16.459], [8.157, 8.382, 10.784], [0.007, 0.158, 11.965]]}, "structure_after_r2SCAN": {"cell_angstrom": [10.5, 10.5, 29.0], "elements": "Si Si O O O O Si Si O Si Si Si O O Si O O O O O Si Si Si O Si Si O O Si Si O Si O O O O O Si Si O O O O O O O O O O O Si O Si O O O Si O O O Si O O O O O O O O Si Si O O O O O O O O Hf Hf O Hf Hf O O Hf O O Hf Hf O O O Hf O O O O O O O Hf O O Hf Hf Hf Hf O O Hf Hf O O O Hf Hf O O O O O O Hf O O Hf Hf O O O O Hf O O Hf O O O Hf O Hf O O Ga Sm O O O Ga Sm O Ga O O Ga O Ga Ga O O O O", "tags": "01010001011101111101010101100000111011110001101110110101101000011001101012222211222222211221121212121111111222211221222111212212121221111122111111111111111111111111", "positions_angstrom": [[0.085, 1.847, 6.402], [0.916, 7.869, 9.335], [5.733, 1.923, 9.065], [9.848, 0.594, 14.342], [9.48, 2.924, 5.771], [9.494, 8.159, 6.342], [8.336, 3.964, 6.398], [9.397, 0.947, 12.769], [6.788, 7.422, 6.112], [3.42, 3.256, 11.562], [6.842, 1.614, 10.172], [3.068, 0.869, 13.297], [6.843, 3.628, 5.823], [0.874, 4.002, 14.721], [5.178, 7.645, 11.088], [6.672, 2.604, 11.44], [3.993, 6.802, 11.81], [1.909, 3.528, 11.724], [8.656, 5.58, 6.294], [8.035, 10.494, 12.602], [0.212, 9.227, 6.693], [10.039, 5.273, 10.463], [4.4, 2.756, 8.67], [10.082, 3.775, 9.866], [8.275, 7.118, 6.774], [7.781, 7.05, 9.971], [4.414, 4.281, 12.474], [4.267, 8.167, 5.331], [3.259, 9.254, 6.081], [3.869, 7.798, 8.449], [1.657, 8.867, 5.97], [5.261, 3.991, 6.084], [0.143, 1.341, 17.677], [8.505, 5.762, 10.576], [5.177, 6.291, 14.046], [4.216, 2.88, 5.459], [3.751, 0.786, 14.779], [7.254, 9.541, 11.528], [4.873, 7.258, 15.334], [3.78, 3.343, 10.018], [1.594, 2.156, 5.853], [10.28, 0.24, 6.206], [2.362, 7.375, 8.877], [4.559, 8.353, 9.797], [9.414, 2.552, 12.769], [8.092, 7.309, 8.394], [8.377, 1.696, 9.652], [4.034, 1.866, 12.307], [6.395, 7.682, 15.713], [3.715, 9.208, 7.652], [7.269, 8.999, 16.042], [6.26, 6.666, 10.391], [5.203, 6.975, 6.01], [3.802, 8.474, 15.139], [8.313, 3.641, 7.978], [5.968, 8.674, 12.093], [10.171, 9.578, 14.785], [0.012, 2.103, 8.004], [0.941, 8.281, 10.865], [4.516, 6.73, 7.45], [3.172, 1.799, 6.13], [5.078, 5.465, 5.384], [3.427, 1.845, 7.741], [0.139, 6.402, 9.415], [0.025, 5.17, 12.022], [3.462, 0.288, 5.574], [4.916, 3.97, 7.697], [2.758, 9.988, 12.569], [6.59, 0.056, 10.484], [9.313, 2.744, 8.872], [3.994, 5.808, 13.076], [0.502, 9.185, 8.312], [8.216, 10.094, 19.84], [4.297, 4.848, 21.684], [1.82, 3.093, 23.442], [4.629, 6.598, 23.496], [9.879, 3.091, 23.496], [1.82, 6.596, 23.442], [8.171, 1.402, 17.867], [9.818, 6.265, 17.326], [3.186, 10.095, 21.969], [7.069, 10.097, 23.44], [5.774, 8.344, 23.07], [0.522, 4.84, 23.071], [4.296, 1.346, 21.685], [1.769, 8.346, 21.483], [0.522, 8.342, 23.07], [9.171, 6.239, 15.537], [5.475, 4.75, 17.887], [0.525, 1.341, 23.072], [8.437, 10.094, 21.969], [0.379, 6.374, 19.318], [5.61, 6.472, 19.71], [9.549, 1.343, 21.684], [4.225, 3.157, 18.094], [7.019, 8.342, 21.483], [2.484, 8.738, 17.805], [1.82, 10.093, 23.442], [2.788, 1.181, 17.817], [7.071, 6.597, 23.443], [8.428, 4.79, 17.912], [2.936, 10.146, 19.886], [6.895, 4.883, 19.336], [10.198, 8.272, 17.927], [5.681, 2.954, 19.549], [1.321, 8.2, 19.375], [1.54, 4.785, 19.404], [3.185, 6.598, 21.969], [5.772, 1.344, 23.071], [4.628, 10.094, 23.496], [7.067, 3.093, 23.441], [4.112, 10.05, 18.287], [9.39, 10.108, 18.208], [9.88, 6.592, 23.494], [1.769, 4.845, 21.486], [0.147, 8.616, 13.562], [8.436, 3.091, 21.97], [8.436, 6.592, 21.968], [4.626, 3.098, 23.497], [0.386, 10.092, 19.586], [2.946, 3.022, 19.758], [6.059, 2.603, 14.636], [9.547, 4.84, 21.685], [8.198, 3.074, 19.841], [3.186, 3.097, 21.969], [7.019, 1.344, 21.484], [0.496, 4.457, 17.409], [5.771, 4.846, 23.072], [9.434, 3.039, 18.224], [7.016, 4.846, 21.486], [8.066, 6.701, 19.733], [1.769, 1.347, 21.484], [9.547, 8.343, 21.682], [6.655, 8.226, 19.417], [6.525, 10.272, 15.488], [2.875, 6.694, 19.774], [6.796, 1.329, 19.361], [3.285, 3.222, 16.162], [4.298, 8.346, 21.682], [9.879, 10.092, 23.496], [1.531, 1.293, 19.388], [0.374, 3.054, 19.631], [2.328, 4.956, 15.931], [5.644, 10.17, 19.588], [2.633, 5.744, 13.931], [1.07, 9.548, 12.062], [1.602, 1.677, 15.821], [8.849, 9.039, 15.543], [4.995, 8.224, 18.095], [1.214, 6.761, 16.091], [5.426, 1.188, 15.561], [0.106, 6.304, 13.921], [5.276, 1.313, 17.467], [4.289, 6.403, 18.342], [1.713, 1.7, 13.578], [2.95, 4.914, 18.005], [2.208, 8.34, 16.037], [7.582, 8.968, 17.656], [5.782, 2.767, 12.934], [0.579, 3.322, 12.94], [0.996, 9.754, 15.728], [4.024, 6.304, 16.366], [8.188, 8.43, 10.78], [-0.038, 0.402, 11.711]]}, "notes_on_the_results": {"known_limit": "Where our DFT code holds a lanthanide's 4f shell in the core, it uses pslibrary's PAW files with an added f projector. That projector was set by agreement with VASP, so a repeat in VASP isn't wholly independent. "}, "run_times": ["melt and quench of 2 cells with the learned potential PET-MAD, 64 runs (164 atoms): 2,119 to 5,181 s each on 4 vCPUs (AMD EPYC, Intel Xeon).", "r²SCAN relaxation in our DFT code, 128 runs (164 atoms): 123 to 855 s each on 16 vCPUs (AMD EPYC, Intel Xeon).", "HSE06 single point in our DFT code, 4 runs (164 atoms): 440 to 937 s each on 16 vCPUs (AMD EPYC, Intel Xeon)."]}